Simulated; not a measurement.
{"material": "amorphous SiO₂/largely crystalline HfO₂ with an oxide layer of 75% Zr and 25% Sr", "family": "dipole layers between amorphous silica and largely crystalline hafnia", "design": {"dopant": "Sr", "codopant": "Zr", "share": 75}, "added_cations_1e14_per_cm2": {"Sr": 1.81, "Zr": 5.44}, "method": "Learned potentials made this structure. NEP89 quenched the two films, and PET-MAD relaxed them, and then, with every mass set to 25 u, melted the middle of the stack at 5000 K, held it at 3200 K for 4.5 ps, cooled it to 1400 K in 9 ps and then to 100 K, and relaxed it. r²SCAN at 500 eV (PAW, Γ point, dipole correction) then relaxed it for up to 12 steps, towards 0.12 eV/Å. Atoms tagged 0 stayed where the potentials put them, and those tagged 2 moved as one body. The undoped stacks' and crystalline oxides' values were calculated beforehand in the DFT code, with the same PAW files. A threshold shift is the vacuum step of a blank, which is the same stack with a layer of HfO₂, less this stack's.", "check_against_measurements": "This method missed its check: for six elements, differences between mean shifts were 0.32 V off, where 0.25 was allowed and predicting no change gives 0.44. That supports a large change's direction, and not its size. The other quantities are unchecked. Measured with Sr alone, in other stacks: the most negative of five caps of unknown dose (Kirsch et al., Applied Physics Letters, 2008), whose shifts were 0.25 to 0.6 V in size (Sivasubramani et al., VLSI Symposium 2007). No measured shift was compared for Zr.", "limits": "There is no silicon channel, gate metal or fixed charge, and the layer was put at the interface by hand. The potentials have no explicit long-range electrostatics. PET-MAD's energies favour large dipoles more than r²SCAN's do, so it probably exaggerates differences between layers. The slab's free faces can set its gap. The melt's height is fixed by an assumed volume for each oxide, which the added thickness mostly repeats.", "note": "This is one small glass. Its step scatters from glass to glass by 0.6 to 1.2 V, depending on the layer, so only the mean of many is a prediction. A state's shares are as the DFT code divides it among the atoms, and another division would give other shares.", "zero_of_the_shifts": "The blank only adds HfO₂ to HfO₂, which should shift nothing, yet its vacuum step lies 0.26 ± 0.05 V from that of the stack with no layer, for an unknown cause. So the zero of these shifts is unsure by about that much, and those from the blank were mostly more negative than the measured ones.", "threshold_shift_of_all_cells_V": {"mean": -0.429, "standard_error": 0.064, "cells": 127, "mean_from_the_stack_with_no_layer": -0.161}, "r2SCAN": {"vacuum_step_hafnia_less_silica_eV": -0.16, "slab_gap_eV": 3.815, "highest_filled_state_shares": {"O": 0.95, "Si": 0.0, "Hf": 0.05, "Zr": 0.0, "Sr": 0.0}, "lowest_empty_state_shares": {"O": 0.48, "Si": 0.06, "Hf": 0.02, "Zr": 0.41, "Sr": 0.03}, "threshold_shift_V": -0.816, "largest_force_left_eV_per_angstrom": 0.095, "dopants": {"Sr": {"effective_coordination_number": 5.49, "oxygen_bond_angstrom": 2.615, "share_of_its_oxygens_on_Si": 0.38, "share_of_its_oxygens_on_Hf": 0.46}, "Zr": {"effective_coordination_number": 5.07, "oxygen_bond_angstrom": 2.071, "share_of_its_oxygens_on_Si": 0.26, "share_of_its_oxygens_on_Hf": 0.52}}, "Si_O_Si_bridges": 45, "oxygens_on_one_Si": 6, "O_O_bonds": 0}, "structure_from_the_learned_potentials": {"cell_angstrom": [10.5, 10.5, 29.0], "elements": "O O O O O O Si O Si Si Si O O O O O Si Si Si O O O O O O Si Si Si O O O Si O O O O Si O O O O Si O O O O Si Si O O Si Si O O Si O O O O O Si Si Si Si O O O Si O O O Si O O Hf O O Hf O Hf O O O Hf O Hf O O O O Hf O Hf Hf Hf Hf O O O O O O Hf O O O Hf O Hf O O O O Hf O O Hf Hf O O O Hf O O Hf O Hf O O O Hf Hf O O O Hf Hf O O O O Hf O O O O O Zr Zr O Zr O O O Zr Sr Zr O O O Sr O O O O Zr", "tags": "1011100110110100010100100110001000010111100100001000111100111110010101012111221222212211122121112112112221111211222212122112211221112212211122211111111111111111111111", "positions_angstrom": [[7.828, 2.645, 9.619], [5.072, 6.774, 6.311], [5.724, 5.811, 9.605], [7.969, 4.36, 11.574], [1.043, 8.201, 11.68], [7.881, 7.636, 5.973], [1.552, 8.604, 6.316], [5.742, 8.415, 10.478], [4.137, 5.419, 9.668], [4.148, 9.952, 6.148], [8.189, 0.101, 11.525], [3.599, 6.352, 10.897], [2.979, 3.093, 6.218], [3.498, 2.026, 12.182], [3.766, 5.393, 8.04], [9.77, 1.144, 8.405], [4.413, 2.364, 6.449], [5.645, 8.952, 12.008], [8.202, 1.289, 8.809], [3.892, 3.89, 10.21], [1.189, 4.68, 7.8], [5.832, 3.13, 6.141], [1.811, 0.111, 12.008], [2.469, 7.542, 7.18], [9.342, 5.638, 5.252], [0.812, 6.641, 11.432], [3.353, 0.508, 11.676], [9.357, 4.074, 5.699], [6.7, 7.83, 8.165], [0.802, 9.751, 7.179], [1.105, 6.381, 9.858], [0.252, 5.694, 8.661], [4.373, 0.968, 5.601], [9.897, 6.681, 7.66], [2.63, 5.498, 5.717], [7.894, 6.83, 10.318], [3.447, 0.871, 8.602], [5.875, 2.715, 11.418], [0.614, 9.868, 9.759], [7.255, 2.381, 17.792], [9.809, 6.094, 11.785], [7.42, 2.819, 6.421], [1.883, 1.278, 8.419], [10.37, 8.593, 16.552], [0.444, 3.66, 5.611], [4.423, 2.023, 8.038], [1.805, 4.212, 6.343], [0.62, 0.262, 8.419], [7.074, 9.713, 12.293], [3.784, 10.035, 7.741], [9.432, 7.019, 6.12], [6.34, 7.835, 6.587], [4.418, 9.985, 12.327], [9.586, 4.89, 9.491], [6.475, 7.241, 9.638], [1.608, 5.946, 12.692], [8.34, 2.939, 5.013], [7.462, 1.465, 7.354], [6.802, 3.324, 14.499], [3.721, 0.489, 10.119], [4.373, 3.273, 11.631], [8.743, 5.518, 10.702], [1.088, 6.564, 14.263], [3.541, 6.37, 6.766], [8.438, 3.956, 7.097], [7.905, 0.088, 9.896], [2.795, 9.296, 5.443], [7.438, 2.859, 11.169], [5.598, 9.187, 6.023], [9.658, 10.028, 11.938], [0.24, 7.899, 5.576], [0.64, 9.71, 11.348], [7.896, 3.159, 21.969], [0.756, 1.442, 16.591], [2.417, 6.725, 19.903], [6.665, 4.768, 19.735], [7.895, 10.16, 21.969], [4.057, 1.406, 22.466], [1.294, 8.425, 20.198], [1.392, 6.654, 23.561], [7.939, 1.408, 23.926], [10.424, 6.656, 22.167], [10.423, 3.156, 22.169], [7.919, 3.025, 19.739], [2.686, 4.905, 23.937], [1.392, 3.154, 23.562], [9.591, 3.16, 18.491], [3.821, 10.287, 18.252], [9.078, 1.353, 20.295], [7.939, 4.907, 23.924], [6.646, 3.154, 23.556], [3.806, 8.514, 20.282], [9.309, 4.906, 22.454], [2.614, 3.185, 19.825], [5.032, 5.044, 18.651], [7.67, 10.185, 19.838], [0.246, 1.405, 23.982], [1.187, 9.984, 18.321], [8.29, 0.126, 15.268], [5.5, 1.404, 23.987], [4.784, 8.351, 16.481], [2.851, 3.228, 15.207], [1.392, 10.154, 23.562], [0.245, 4.906, 23.983], [2.646, 6.658, 21.98], [1.331, 4.898, 20.216], [10.464, 5.016, 18.785], [9.074, 4.918, 20.336], [5.324, 1.398, 18.25], [10.422, 10.155, 22.17], [9.386, 3.142, 15.536], [3.771, 1.417, 20.334], [5.17, 10.155, 22.174], [6.646, 6.654, 23.555], [2.686, 1.408, 23.938], [5.499, 8.404, 23.987], [1.05, 3.32, 16.002], [9.309, 1.405, 22.454], [1.332, 1.577, 19.76], [2.644, 3.16, 21.978], [7.897, 6.659, 21.969], [7.719, 6.659, 19.807], [4.184, 3.169, 18.466], [2.687, 8.407, 23.936], [4.058, 8.405, 22.464], [6.554, 8.387, 20.069], [10.374, 8.372, 18.665], [5.499, 4.905, 23.987], [7.938, 8.406, 23.923], [9.101, 10.135, 18.382], [2.503, 10.234, 19.87], [10.414, 1.2, 18.394], [0.245, 8.404, 23.984], [5.17, 3.155, 22.174], [0.628, 5.247, 15.074], [6.646, 10.154, 23.556], [9.31, 8.405, 22.453], [9.048, 8.369, 20.291], [6.522, 1.478, 19.973], [6.35, 6.797, 18.106], [5.17, 6.654, 22.172], [4.057, 4.904, 22.465], [2.644, 10.161, 21.98], [1.501, 3.88, 17.85], [9.107, 6.598, 18.363], [5.373, 1.853, 16.193], [6.38, 10.112, 18.206], [5.088, 8.529, 18.604], [9.042, 8.751, 15.214], [5.514, 4.754, 16.715], [4.83, 3.605, 15.159], [2.5, 7.315, 14.514], [1.106, 6.712, 18.332], [8.17, 1.665, 12.003], [7.688, 2.029, 15.79], [8.691, 5.041, 14.229], [5.857, 6.809, 16.037], [10.296, 7.527, 14.066], [3.844, 6.694, 18.458], [3.827, 4.923, 20.347], [2.426, 9.445, 16.256], [7.679, 7.25, 15.31], [5.351, 7.692, 12.954], [4.809, 5.771, 14.668], [4.321, 4.333, 12.835], [3.819, 6.369, 13.011]]}, "structure_after_r2SCAN": {"cell_angstrom": [10.5, 10.5, 29.0], "elements": "O O O O O O Si O Si Si Si O O O O O Si Si Si O O O O O O Si Si Si O O O Si O O O O Si O O O O Si O O O O Si Si O O Si Si O O Si O O O O O Si Si Si Si O O O Si O O O Si O O Hf O O Hf O Hf O O O Hf O Hf O O O O Hf O Hf Hf Hf Hf O O O O O O Hf O O O Hf O Hf O O O O Hf O O Hf Hf O O O Hf O O Hf O Hf O O O Hf Hf O O O Hf Hf O O O O Hf O O O O O Zr Zr O Zr O O O Zr Sr Zr O O O Sr O O O O Zr", "tags": "1011100110110100010100100110001000010111100100001000111100111110010101012111221222212211122121112112112221111211222212122112211221112212211122211111111111111111111111", "positions_angstrom": [[7.846, 2.655, 9.6], [5.072, 6.774, 6.311], [5.77, 5.824, 9.58], [7.989, 4.38, 11.556], [1.106, 8.193, 11.632], [7.881, 7.636, 5.973], [1.552, 8.604, 6.316], [5.785, 8.448, 10.469], [4.184, 5.423, 9.668], [4.148, 9.952, 6.148], [8.245, 0.124, 11.514], [3.652, 6.356, 10.884], [2.979, 3.093, 6.218], [3.53, 2.052, 12.15], [3.766, 5.393, 8.04], [9.77, 1.144, 8.405], [4.413, 2.364, 6.449], [5.697, 9.001, 11.998], [8.202, 1.289, 8.809], [3.982, 3.882, 10.191], [1.189, 4.68, 7.8], [5.832, 3.13, 6.141], [1.839, 0.12, 11.992], [2.469, 7.542, 7.18], [9.342, 5.638, 5.252], [0.911, 6.622, 11.438], [3.38, 0.529, 11.668], [9.357, 4.074, 5.699], [6.7, 7.83, 8.165], [0.802, 9.751, 7.179], [1.138, 6.352, 9.846], [0.252, 5.694, 8.661], [4.373, 0.968, 5.601], [9.897, 6.681, 7.66], [2.63, 5.498, 5.717], [7.934, 6.858, 10.347], [3.447, 0.871, 8.602], [5.94, 2.634, 11.411], [0.647, 9.861, 9.743], [7.708, 2.506, 17.782], [9.901, 6.06, 11.789], [7.42, 2.819, 6.421], [1.883, 1.278, 8.419], [10.885, 8.68, 16.5], [0.444, 3.66, 5.611], [4.423, 2.023, 8.038], [1.805, 4.212, 6.343], [0.62, 0.262, 8.419], [7.096, 9.795, 12.28], [3.784, 10.035, 7.741], [9.432, 7.019, 6.12], [6.34, 7.835, 6.587], [4.445, 10.007, 12.322], [9.584, 4.9, 9.482], [6.513, 7.255, 9.654], [1.735, 5.962, 12.694], [8.34, 2.939, 5.013], [7.462, 1.465, 7.354], [7.134, 3.327, 14.451], [3.74, 0.487, 10.109], [4.464, 3.27, 11.618], [8.786, 5.539, 10.722], [1.316, 6.628, 14.272], [3.541, 6.37, 6.766], [8.438, 3.956, 7.097], [7.92, 0.088, 9.888], [2.795, 9.296, 5.443], [7.496, 2.867, 11.165], [5.598, 9.187, 6.023], [9.698, 10.007, 11.905], [0.24, 7.899, 5.576], [0.682, 9.696, 11.332], [8.5, 3.273, 21.909], [1.227, 1.487, 16.523], [2.991, 6.83, 19.848], [7.241, 4.884, 19.677], [8.5, 10.274, 21.91], [4.661, 1.52, 22.407], [1.872, 8.533, 20.145], [1.996, 6.769, 23.502], [8.544, 1.522, 23.867], [11.028, 6.771, 22.108], [11.027, 3.27, 22.11], [8.471, 3.136, 19.686], [3.291, 5.019, 23.878], [1.996, 3.269, 23.502], [10.106, 3.265, 18.402], [4.341, 10.388, 18.207], [9.663, 1.459, 20.221], [8.543, 5.021, 23.865], [7.251, 3.268, 23.496], [4.39, 8.616, 20.216], [9.914, 5.02, 22.394], [3.159, 3.308, 19.779], [5.598, 5.155, 18.608], [8.231, 10.286, 19.795], [0.85, 1.519, 23.922], [1.713, 10.097, 18.286], [8.658, 0.157, 15.236], [6.104, 1.518, 23.928], [5.226, 8.485, 16.425], [3.223, 3.263, 15.143], [1.997, 10.268, 23.502], [0.849, 5.02, 23.924], [3.25, 6.772, 21.921], [1.902, 4.994, 20.14], [11.016, 5.124, 18.723], [9.657, 5.036, 20.272], [5.8, 1.502, 18.344], [11.026, 10.269, 22.111], [9.746, 3.132, 15.483], [4.386, 1.523, 20.237], [5.774, 10.269, 22.115], [7.25, 6.768, 23.496], [3.291, 1.522, 23.879], [6.103, 8.518, 23.927], [1.439, 3.37, 15.955], [9.914, 1.52, 22.395], [1.917, 1.684, 19.7], [3.249, 3.274, 21.919], [8.501, 6.773, 21.909], [8.278, 6.768, 19.748], [4.696, 3.31, 18.416], [3.291, 8.521, 23.876], [4.663, 8.519, 22.405], [7.126, 8.484, 20.001], [10.936, 8.47, 18.619], [6.103, 5.019, 23.927], [8.543, 8.52, 23.864], [9.63, 10.237, 18.314], [3.056, 10.333, 19.822], [10.948, 1.301, 18.372], [0.849, 8.518, 23.924], [5.774, 3.269, 22.115], [0.909, 5.324, 15.122], [7.251, 10.268, 23.497], [9.914, 8.519, 22.394], [9.627, 8.48, 20.234], [7.098, 1.578, 19.988], [6.872, 6.906, 18.021], [5.775, 6.768, 22.113], [4.661, 5.019, 22.406], [3.249, 10.275, 21.92], [1.993, 3.948, 17.764], [9.644, 6.713, 18.292], [5.779, 1.924, 16.235], [6.902, 10.246, 18.19], [5.641, 8.64, 18.539], [9.404, 8.797, 15.309], [6.004, 4.842, 16.658], [5.219, 3.636, 15.201], [2.75, 7.35, 14.464], [1.657, 6.814, 18.296], [8.294, 1.693, 11.964], [8.054, 2.055, 15.782], [8.97, 5.057, 14.251], [6.194, 6.879, 15.972], [10.536, 7.59, 14.048], [4.388, 6.782, 18.378], [4.406, 5.046, 20.294], [2.89, 9.672, 16.197], [8.03, 7.288, 15.293], [5.478, 7.737, 12.946], [5.08, 5.8, 14.644], [4.515, 4.353, 12.784], [4.011, 6.354, 13.032]]}, "run_times": ["melt and quench of 2 cells with the learned potential PET-MAD, 64 runs (166 atoms): 2,000 to 5,212 s each on 4 vCPUs (AMD EPYC, Intel Xeon).", "r²SCAN relaxation, 128 runs (166 atoms): 101 to 847 s each on 16 vCPUs (AMD EPYC, Intel Xeon).", "HSE06 single point, 4 runs (166 atoms): 490 to 643 s each on 16 vCPUs (AMD EPYC)."]}